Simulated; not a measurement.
{"formula": "Ti6RuAl", "space_group": "C2/m", "property": "orbital make-up of the electronic states", "method": {"name": "r²SCAN, with Löwdin's projections of the states", "program": "our DFT code", "known_error": "In our tests on 61 crystals, our DFT code and VASP agreed within 0.05 eV on a centre and 1 point on a share nine times in ten, but another choice of orbitals often changes a share by 10 to 60% of itself, and typically moves a centre by 0.1 eV, or by 0.3 for an early metal's d and 0.7 for a metal's p."}, "notes": ["Our DFT code projects the states on free atoms' orbitals, made orthogonal by Löwdin's method, and our own script averages over energy, so counts and shares are approximate.", "A shell's centre is the mean energy of the middle 80% of its filled states, over all its element's atoms, and its marks are the means around their 10% and 90% points. Its count includes its share of the bonds, so a formally empty shell has one too.", "Energies are from the Fermi level, and states are counted down to −12 eV, or −17 for Ti 3d and Al 3p. A shell may have gaps between its marks, so its centre is a mean and needn't be a level. Weight in a distant band can pull a mark far out, and the centre too.", "Densities of states are of both spins, and are converged to about 5%, except beside narrow peaks and in dips. Those at the Fermi level are averaged over about 0.1 eV, so beside a steep edge they take in its tail.", "The rest of the states lies in shells that aren't named, such as most elements' outer s, or in no orbital, as between the atoms. Most metals' empty p shells aren't projected on, so their neighbours' counts and shares take in part of that weight."], "structure": {"cell": {"a": 5.535, "b": 8.979, "c": 5.285, "beta": 99.17}, "sites": [["Ti", "4i", 0.243, 0, 0.441], ["Ti", "8j", 0.1319, 0.2243, 0.7469], ["Ru", "2a", 0, 0, 0], ["Al", "2b", 0, 0.5, 0]], "relaxed_in": "r²SCAN", "starting_structure": "a calculated one from the Alexandria database"}, "values": {"filled_shells": {"Ti 3d": {"electrons_per_atom": 2.9, "centre_eV": -1.44, "lower_mark_eV": -3.4, "upper_mark_eV": -0.3}, "Ru 4d": {"electrons_per_atom": 7.4, "centre_eV": -3.04, "lower_mark_eV": -3.9, "upper_mark_eV": -1.6}, "Al 3p": {"electrons_per_atom": 2.6, "centre_eV": -2.8, "lower_mark_eV": -4.5, "upper_mark_eV": -0.8}}, "states_at_the_fermi_level_per_eV_per_atom": 0.92, "mean_states_per_eV_per_atom_in_ranges_from_the_fermi_level": {"−1.5 to 0 eV": 1.05, "−0.3 to 0 eV": 1.02, "0 to 0.3 eV": 0.92, "0 to 1.5 eV": 1.03}, "shares_at_the_fermi_level_percent": {"Ti 3d": 81, "Al 3p": 4, "Ru 4d": 3, "the rest": 12}, "states_at_the_fermi_level_per_eV_per_atom_of_its_element": {"Ti 3d": 1.0, "Ru 4d": 0.22, "Al 3p": 0.29}}, "ground_state": {"method": "r²SCAN", "program": "our DFT code", "energy_above_hull_meV_per_atom": 70, "magnetic_order": "none"}, "notes_on_the_results": {"notes": ["Within 1.5 eV of the Fermi level the density of states, per eV and atom and averaged over about 0.1 eV, is highest (1.39) at +0.70 eV. Within 1.5 eV of the Fermi level it is lowest (0.84) at −1.35 eV."]}, "run_times": {"this_property": ["Our DFT code, r²SCAN single point with density of states (8 atoms, 448 k-points, 2,548-point k-mesh for the density of states): 34 s on 16 vCPUs (AMD EPYC)."]}}